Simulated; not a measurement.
{"formula": "Y2Rh3Ir2B4", "space_group": "Fmmm", "property": "relaxed structure and formation energy", "method": {"name": "r²SCAN", "program": "dft", "known_error": "On alloys and other crystals with few anions or none in our tests, it missed measured formation enthalpies by 0.05 eV per atom and volumes by 1.5% on average. Its competing phases and elements may have used any of our builds. Put on one zero, their energies agreed within 0.13 meV per atom in nine of ten, but about one magnetic run in fifty ended in another state."}, "notes": ["A learned potential took the relaxation's first steps, and DFT finished it. No distortion of lower symmetry was looked for, except any that an order of spins or orbitals brings, so the crystal may be unstable against one.", "The values with spin–orbit coupling rest on a further run, with no atom moved. All the others leave it out.", "The hull is built from a list of measured and predicted phases of these elements, in the same method. Most of those were relaxed by a learned potential and then loosely by DFT, which in a few left the potential's cell as it was.", "In our tests the cohesive energies of 22 transition metals missed by 0.4 eV per atom on average, and a compound carries its elements' errors in proportion.", "The states at the Fermi level are averaged over about 0.1 eV.", "A label such as Rh1 counts that element's sites, in the structure's order.", "The formation energy is relative to hcp Y (ferromagnetic in r²SCAN, unlike the real metal; the moments lower that metal by about 40 meV per Y atom), fcc Rh, fcc Ir and α-rhombohedral B.", "Our list of phases has no other structure of this formula, so none was compared."], "structure": {"cell": {"a": 5.444, "b": 9.714, "c": 11.333}, "sites": [["Y", "8i", 0, 0, 0.3585], ["Rh", "4a", 0, 0, 0], ["Rh", "8e", 0.25, 0.25, 0], ["Ir", "8f", 0.25, 0.25, 0.25], ["B", "16m", 0, 0.1548, 0.1336]], "relaxed_in": "r²SCAN", "before_relaxation": {"source": "a calculated one from the Open Quantum Materials Database", "space_group": "Fmmm", "cell": {"a": 5.471, "b": 9.788, "c": 11.382}, "sites": [["Y", "8i", 0, 0, 0.3575], ["Rh", "4a", 0, 0, 0], ["Rh", "8e", 0.25, 0.25, 0], ["Ir", "8f", 0.25, 0.25, 0.25], ["B", "16m", 0, 0.1538, 0.1341]]}}, "values": {"formation_energy_eV_per_atom": -0.826, "energy_above_hull_meV_per_atom": 2, "cohesive_energy_eV_per_atom": 6.61, "band_gap_eV": 0.0, "states_at_fermi_level_per_eV_per_atom": 0.35, "unenhanced_sommerfeld_coefficient_mJ_per_K2_per_mol_of_atoms": 0.83, "density_g_per_cm3": 10.13, "volume_Å3_per_atom": 13.62, "magnetic_order": "none", "formation_energy_with_spin_orbit_eV_per_atom": -0.82, "band_gap_with_spin_orbit_eV": 0.0, "states_at_fermi_level_with_spin_orbit_per_eV_per_atom": 0.36, "dimensions_of_bonding": 3, "is_polar": false, "nearest_neighbours_Å": {"Ir–B": 2.11, "Rh–B": 2.13, "Y–B": 2.96}, "neighbours": {"Y": "8 B (2 at 2.96, 4 at 3.11 and 2 at 3.35 Å), 4 Ir at 3.04 Å, 6 Rh (2 at 3.16 and 4 at 3.21 Å) and 3 Y (1 at 3.21 and 2 at 3.67 Å)", "Rh1": "4 B at 2.13 Å, 4 Rh at 2.78 Å and 4 Y at 3.16 Å", "Rh2": "4 B at 2.24 Å, 4 Rh (2 at 2.72 and 2 at 2.78 Å), 2 Ir at 2.83 Å and 4 Y at 3.21 Å", "Ir": "4 B at 2.11 Å, 2 Ir at 2.72 Å, 2 Rh at 2.83 Å and 4 Y at 3.04 Å", "B": "2 Ir at 2.11 Å, 3 Rh (1 at 2.13 and 2 at 2.24 Å) and 3 Y (1 at 2.96 and 2 at 3.11 Å)"}, "lowest_mixture_of_other_formulas": [{"formula": "Y2Rh4IrB4", "space_group": "Fmmm", "share_of_atoms": 0.5, "formation_energy_eV_per_atom": -0.809, "structure_is_from": "OQMD"}, {"formula": "Y2Rh2Ir3B4", "space_group": "Fmmm", "share_of_atoms": 0.5, "formation_energy_eV_per_atom": -0.846, "structure_is_from": "OQMD"}], "energy_above_that_mixture_meV_per_atom": 2}, "notes_on_the_results": {"notes": ["No lower state came from starting with parallel spins."]}, "run_times": {"relaxation_and_ground_state": ["The learned potential PET-MAD, first guess at the structure, which DFT may not use (11 atoms): 14 s on 4 vCPUs (AMD EPYC).", "r²SCAN single point, 4 runs (11 atoms): from 11 s (60 k-points, spin-polarised) to 23 s (240 k-points, spin-polarised, light settings) on 4 vCPUs (AMD EPYC), summing to 61 s.", "r²SCAN single point (11 atoms, 9×9×9 k-mesh): 8 s on 16 vCPUs (AMD EPYC).", "r²SCAN relaxation (11 atoms, 256 k-points, 5 steps): 12 s on 16 vCPUs (AMD EPYC).", "r²SCAN single point with band energies (11 atoms, 7×7×7 k-mesh, bands at 258 k-points): 10 s on 16 vCPUs (AMD EPYC).", "r²SCAN single point with density of states (11 atoms, 162 k-points, 1,296-point k-mesh for the density of states): 11 s on 16 vCPUs (AMD EPYC).", "r²SCAN+SOC single point with density of states (11 atoms, 162 k-points, 1,296-point k-mesh for the density of states): 32 s on 16 vCPUs (AMD EPYC).", "Together these used 24 vCPU-minutes."]}}